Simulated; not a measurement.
{"formula": "C4H6N4O3S2", "space_group": "P-1", "property": "relaxed structure and formation energy", "method": {"name": "r²SCAN+rVV10", "program": "dft", "known_error": "On molecular and organic crystals with hydrogen in our tests, none with a Hubbard U, it put 14 formation energies 0.1 eV per atom below their measured enthalpies, and made volumes 5% too small, on average. Its competing phases and elements may have used any of our builds. Put on one zero, their energies agreed within 0.13 meV per atom in nine of ten, but about one magnetic run in fifty ended in another state."}, "notes": ["The hull is built from a list of measured and predicted phases of these elements, in the same method. Most of those were relaxed by a learned potential and then loosely by DFT, which in a few left the potential's cell as it was.", "The formation energy leaves out zero-point energy, which matters with so much hydrogen, and in our tests those of compounds rich in N–H bonds lay 0.06 to 0.19 eV per atom below their measured enthalpies.", "The cohesive energy is relative to free atoms, and not to free molecules.", "An organic compound can lie far above the hull and still keep, since its bonds change only over high barriers.", "The groups are judged by their atoms' distances, and leave out bonds to metals.", "A label such as C1 counts that element's sites, in the structure's order.", "The formation energy is relative to graphite, H₂ molecules, O₂ molecules, N₂ molecules and orthorhombic S₈.", "Another structure of this formula may hold other molecules, as an isomer does, and then isn't a form of the same compound.", "In a crystal of molecules, the gap in r²SCAN+rVV10 was typically 35 to 45% narrower than by G₀W₀ in our tests."], "caution": "Some of these results are doubtful; see the notes after them.", "structure": {"cell": {"a": 5.224, "b": 8.763, "c": 9.163, "alpha": 103.42, "beta": 99.73, "gamma": 99.81}, "sites": [["C", "2i", 0.0789, 0.1637, 0.3272], ["C", "2i", 0.1702, 0.822, 0.4817], ["C", "2i", 0.231, 0.6614, 0.2439], ["C", "2i", 0.4132, 0.6544, 0.1347], ["H", "2i", 0.0485, 0.3573, 0.1104], ["H", "2i", 0.0555, 0.8394, 0.0043], ["H", "2i", 0.3067, 0.5804, 0.0209], ["H", "2i", 0.429, 0.4034, 0.8247], ["H", "2i", 0.4633, 0.8867, 0.3726], ["H", "2i", 0.5076, 0.7736, 0.1298], ["O", "2i", 0.0366, 0.5542, 0.2333], ["O", "2i", 0.3136, 0.0352, 0.1191], ["O", "2i", 0.4988, 0.3201, 0.274], ["N", "2i", 0.0984, 0.2506, 0.064], ["N", "2i", 0.1074, 0.9646, 0.7021], ["N", "2i", 0.2509, 0.9575, 0.5925], ["N", "2i", 0.2984, 0.7962, 0.3641], ["S", "2i", 0.0969, 0.3091, 0.4954], ["S", "2i", 0.2757, 0.1912, 0.1918]], "relaxed_in": "r²SCAN+rVV10", "before_relaxation": {"source": "a measured one from the Crystallography Open Database", "space_group": "P-1", "cell": {"a": 5.282, "b": 8.929, "c": 9.353, "alpha": 104.66, "beta": 99.31, "gamma": 99.8}, "sites": [["C", "2i", 0.0744, 0.1628, 0.3296], ["C", "2i", 0.1712, 0.8227, 0.4819], ["C", "2i", 0.2305, 0.661, 0.2461], ["C", "2i", 0.4098, 0.6517, 0.1369], ["H", "2i", 0.0472, 0.3511, 0.1188], ["H", "2i", 0.0482, 0.8438, 0.001], ["H", "2i", 0.2937, 0.5835, 0.0267], ["H", "2i", 0.4393, 0.4056, 0.8253], ["H", "2i", 0.4558, 0.883, 0.3669], ["H", "2i", 0.4998, 0.7699, 0.1383], ["O", "2i", 0.0383, 0.5555, 0.2352], ["O", "2i", 0.3107, 0.0365, 0.125], ["O", "2i", 0.4888, 0.3177, 0.2803], ["N", "2i", 0.0953, 0.2462, 0.0729], ["N", "2i", 0.1069, 0.9657, 0.7002], ["N", "2i", 0.2498, 0.9581, 0.5906], ["N", "2i", 0.2988, 0.7958, 0.365], ["S", "2i", 0.0904, 0.3078, 0.4958], ["S", "2i", 0.2703, 0.1897, 0.1974]]}}, "values": {"formation_energy_eV_per_atom": -0.315, "energy_above_hull_meV_per_atom": 236, "cohesive_energy_eV_per_atom": 4.46, "band_gap_eV": 3.53, "gap_is_direct": false, "least_direct_gap_eV": 3.61, "density_g_per_cm3": 1.88, "volume_Å3_per_atom": 10.33, "magnetic_order": "none", "covalent_groups_of_non_metals_per_formula_unit": {"C4H6N4O3S2": 1}, "dimensions_of_bonding": 0, "is_polar": false, "nearest_neighbours_Å": {"H–N": 1.02, "C–H": 1.09, "C–O": 1.23, "C–N": 1.3, "O–S": 1.44, "C–S": 1.72}, "neighbours": {"C1": "1 N at 1.30 Å and 2 S at 1.73 and 1.77 Å", "C2": "2 N at 1.32 and 1.36 Å (120° apart) and 1 S at 1.72 Å", "C3": "1 O at 1.23 Å, 1 N at 1.36 Å and 1 C at 1.49 Å", "C4": "3 H (2 at 1.09 and 1 at 1.10 Å) and 1 C at 1.49 Å", "H1 and H2": "1 N at 1.02 to 1.03 Å, facing 1 O at 1.85 to 1.94 Å (N–H···O 165 to 170°)", "H3, H4 and H6": "1 C at 1.09 to 1.10 Å", "H5": "1 N at 1.05 Å, facing 1 N at 1.77 Å (N–H···N 174°)", "O1": "1 C at 1.23 Å", "O2 and O3": "1 S at 1.44 Å", "N1": "2 H at 1.02 and 1.03 Å (116° apart) and 1 S at 1.61 Å", "N2 and N3": "1 C at 1.30 to 1.32 Å and 1 N at 1.35 Å (C–N–N 112 to 113°)", "N4": "1 H at 1.05 Å and 2 C at 1.36 Å (C–N–C 124°)", "S1": "2 C at 1.72 and 1.73 Å (85° apart)", "S2": "2 O at 1.44 Å (121° apart), 1 N at 1.61 Å and 1 C at 1.77 Å"}, "lowest_mixture_of_other_formulas": [{"formula": "(NH4)2SO4", "space_group": "Pna2_1", "share_of_atoms": 0.592, "formation_energy_eV_per_atom": -0.92, "structure_is_from": "the Materials Project"}, {"formula": "C", "share_of_atoms": 0.21}, {"formula": "N2", "space_group": "P4_2/mnm", "share_of_atoms": 0.132, "formation_energy_eV_per_atom": -0.047, "structure_is_from": "the Materials Project"}, {"formula": "S", "share_of_atoms": 0.066}], "energy_above_that_mixture_meV_per_atom": 236}, "measured": ["Measured at 100 K: a = 5.282 Å, b = 8.929 Å, c = 9.353 Å, α = 104.66°, β = 99.31° and γ = 99.80° (Thomas et al., Physical Chemistry Chemical Physics, 2015; COD 7221877). The relaxed volume is 4.5% smaller. In the measured cell, the relaxed fractional coordinates put every atom within 0.11 Å of its measured place.", "Measured: volume 10.81 Å³/atom (100 K, diffraction)."], "notes_on_the_results": {"notes": ["DFT reaches this structure both by itself and after a learned potential has taken the relaxation's first steps. No distortion of lower symmetry was looked for, except any that an order of spins or orbitals brings, so the crystal may be unstable against one.", "The strongest bonds, judged by their lengths, form separate C₄H₆O₃N₄S₂ groups, and the shortest contact between those is H–N at 1.77 Å. Between atoms other than H it is N–N at 2.81 Å.", "Another structure of this formula, a measured one (COD 7119022) in space group P2_1/c, lies 3 meV per atom above the crystal, which counts as a tie, and has nearly the same volume.", "The relaxed crystal is itself among the listed phases, and the Materials Project or the COD lists a sample in its space group.", "No moments survive from a start with parallel spins.", "The band gap is indirect, from Γ to the zone-boundary point k = (0.5, −0.5, 0). The least direct gap lies at the zone-boundary point k = (0.5, −0.5, 0). Here k is in the reciprocal axes of the conventional cell."]}, "run_times": {"relaxation_and_ground_state": ["The learned potential PET-MAD, first guess at the structure, which DFT may not use (38 atoms): 21 s on 4 vCPUs (AMD EPYC).", "r²SCAN+rVV10 single point, 2 runs (38 atoms, spin-polarised): 10 s (24 k-points) and 29 s (30 k-points) on 16 vCPUs (Intel Xeon).", "r²SCAN+rVV10 relaxation, 5 runs (38 atoms): from 9 s (16 k-points, 3 steps) to 31 s (24 k-points, 15 steps) on 16 vCPUs (Intel Xeon), summing to 91 s.", "r²SCAN+rVV10 single point with band energies, 3 runs (38 atoms, 30 k-points): from 9 s (bands at 30 k-points) to 19 s (bands at 113 k-points) on 16 vCPUs (Intel Xeon), summing to 39 s.", "Together these used 46 vCPU-minutes."]}}